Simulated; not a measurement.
{"formula": "Sc3HfPt2", "space_group": "Pmc2_1", "property": "Bader charges", "method": {"name": "r²SCAN, with Bader's analysis of the density", "program": "our DFT code", "known_error": "In our tests on over 100 crystals, our DFT code's and VASP's mean charges of an element differed by 0.01 e in the median, and by about 0.3 e at most, in perchlorates, where our DFT code's match a calculation with all the electrons."}, "notes": ["A Bader charge is not an oxidation state: in a salt it's usually smaller, and in an alloy it also counts how the atoms share the space.", "Our own script averages the atoms' charges, and gives any maximum of the density on a bond between two like atoms of a non-metal or metalloid to those atoms.", "Electrons between the atoms, as in an electride, count as an atom's unless the density has a maximum there.", "The values leave out spin–orbit coupling."], "values": {"mean_charges_e": {"Sc": 1.51, "Hf": 1.4, "Pt": -2.96}, "mean_basin_volumes_Å3": {"Sc": 11.7, "Hf": 17.0, "Pt": 34.4}}, "structure": {"cell": {"a": 4.516, "b": 8.236, "c": 6.51}, "sites": [["Sc", "2a", 0, 0.077, 0], ["Sc", "2a", 0, 0.3266, 0.3646], ["Sc", "2b", 0.5, 0.1693, 0.6604], ["Hf", "2b", 0.5, 0.4247, 0.0212], ["Pt", "2a", 0, 0.3504, 0.7783], ["Pt", "2b", 0.5, 0.1576, 0.2503]], "relaxed_in": "r²SCAN", "starting_structure": "a calculated one from the Alexandria database"}, "ground_state": {"method": "r²SCAN", "program": "our DFT code", "energy_above_hull_meV_per_atom": 36, "magnetic_order": "none"}, "run_times": {"this_property": ["Our DFT code, r²SCAN single point with Bader charges (12 atoms, 360 k-points): 81 s on 4 vCPUs (AMD EPYC)."]}}